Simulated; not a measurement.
{"film": "phosphosilicate glass with one P to eight Si", "guest": "Pt", "charge": "0", "method": "Plane-wave PAW DFT in our DFT code, at Γ, in fixed periodic cells with one added atom of the guest. Many starts were proposed by a learned potential, and r²SCAN found every structure here, with a cutoff of 330 eV, coarse grids and a held total spin. Energies are single points at those structures, with a free spin and the program's search for lower electronic states, in r²SCAN, r²SCAN+rVV10 and PBEsol at 570 eV, and in HSE06 and DD-PBE0 at 510 eV. (The cutoffs are smooth, and the program's warnings quote their upper ends, 10% higher.) Another method may prefer another site, spin or path than r²SCAN's. DD-PBE0 is PBE0 with 1/ε∞ of exact exchange, here 0.46. A full shell with a wide gap was tested for a magnetic state only in r²SCAN. There is no spin–orbit coupling, and no thermal or zero-point term. A cell's highest filled and lowest empty Kohn–Sham levels are given where they lie at the guest, shifted for its images, which can put them outside the gap.", "cells": "The film is modelled by 5 periodic cells, with no surface, which were chosen from 12 for a low energy and a wide gap. Each was built from chosen groups, with no dangling bond, by Wooten, Winer and Weaire's bond switching on our own rough springs, at a chosen 2.2 g/cm³, so its chemistry is assumed, and a deposited film has more defects. The learned potential PET-MAD-S 1.6 then relaxed each, with or without a brief anneal, and kept whichever of 50 or more local disturbances lowered it, and r²SCAN+rVV10 relaxed it to zero stress. This record uses 3 of them.", "check_against_measurements": "This film and charge haven't been checked. In the method's main check, which it missed, singly charged ions' barriers in SiO₂ and As₂Se₃ were about a quarter too low. Six looser comparisons were from 56% too low to 31% too high, and four disputed or doubtful measurements were missed by factors of 2 to 9.", "known_errors": "Cells' barriers scatter by a median 21% of their mean. A missed chain leaves a barrier too high, and a missed site too low. Searched twice as hard from another seed, 11 barriers under 2.8 eV moved by a mean of 7% (37% at worst). Higher ones are usually too high: 11 moved by a mean of 12% (39% at worst), mostly downwards. The RPA, at r²SCAN's structures, differed from 113 full shells' barriers by a mean of 4%, and VASP's r²SCAN from 14 barriers by 1%. In cells four times as large, 9 barriers at charge +1 moved by a mean of 1.4%, and 3 other saddles weren't found again. Real films have rarer and deeper traps, and other defects, than a few small cells do.", "film_alone": {"atoms_in_a_cell": {"Si": 32, "P": 4, "O": 74}, "density_g_per_cm3": 2.31, "r²SCAN_permittivity_at_Γ_as_a_median_of_three_cells": {"static": 4.0, "optical": 2.19}, "gap_at_Γ_eV": {"r²SCAN": 6.0, "r²SCAN+rVV10": 5.88, "PBEsol": 5.3, "HSE06": 7.1, "DD-PBE0": 10.04}}, "definitions": "A cell's barrier is the highest top on the lowest chain of hops found that takes the guest from its lowest site to a site at least 10 Å away, and counts from the lowest site. The search, in r²SCAN, pulled the guest from the low sites in many directions, ran elastic bands between some of them, converged the saddles that mattered, and relaxed to both sides of each. The other methods were run only at the first site and r²SCAN's one or two highest tops, so they can miss their own highest. It's that atom's own barrier, with no field and no other defect. The charge is the whole cell's, and the barrier has no correction for its images. The film's strain energy is that of its atoms as they stand, with the guest taken away, over the untouched film. Its lasting change compares the last site with the first, each emptied and relaxed. Two of the film's atoms count as bonded up to 0.33 Å over their covalent radii's sum, unless both are Si, Ge, B or P and they share two or more N, O or C neighbours. A bond is listed as broken or made only if their distance also changes by over 0.5 Å, and a metal's contacts with metals, Si or Ge aren't listed.", "this_charge's_mean_energy_over_the_stablest_at_mid-gap_eV": {"r²SCAN": 0.0, "HSE06": 0.0}, "mean_barrier_eV": {"r²SCAN": 1.97, "r²SCAN+rVV10": 1.98, "PBEsol": 1.98, "HSE06": 1.97, "DD-PBE0": 2.09}, "methods_spread_percent_of_r²SCAN's": 6, "methods_agree_on_the_cells'_order": false, "rates": {"about": "log₁₀ of the rate a second of such a move, from each method's mean barrier, with an assumed prefactor of 10¹³ a second, no field, and the film and the charge unchanged. An error of 0.2 eV is 1.5 powers of ten at 400 °C.", "100 °C": {"r²SCAN": -13.6, "r²SCAN+rVV10": -13.7, "PBEsol": -13.7, "HSE06": -13.6, "DD-PBE0": -15.2, "r²SCAN's_slowest_and_fastest_cells": [-14.9, -12.0]}, "400 °C": {"r²SCAN": -1.7, "r²SCAN+rVV10": -1.8, "PBEsol": -1.8, "HSE06": -1.7, "DD-PBE0": -2.6, "r²SCAN's_slowest_and_fastest_cells": [-2.5, -0.9]}}, "by_cell": {"cell 1": {"search": "8 paths that a learned potential proposed, 199 pulls and 15 bands met 132 sites and 42 converged saddles, in 8,268 force calls, of which the last 3,879 gained little or nothing.", "barrier_eV": {"r²SCAN": 2.01, "r²SCAN+rVV10": 2.01, "PBEsol": 2.04, "HSE06": 1.96, "DD-PBE0": 2.04}, "r²SCAN": {"lowest_site": {"film's_bonds_changed": "none", "neighbours_Å": "O 1.98, O 2.02, Si 2.23", "guest's_Bader_charge_e": -0.17, "cell's_moment_μB": 0, "highest_filled_level": {"over_the_film's_valence_edge_eV": 1.74, "share_on_the_guest": 0.75}, "lowest_empty_level": {"over_the_film's_valence_edge_eV": 5.67, "share_on_the_guest": 0.33}, "film's_strain_energy_eV": 2.65, "atoms_within_3.6_Å_of_the_guest_xyz": "O 0.72 -0.52 1.77; O -0.86 0.43 -1.77; Si -2.16 0.03 -0.55; O -2.83 -0.57 0.93; P -0.06 -1.11 2.89; Si -0.27 1.63 -2.69; O -2.73 -1.23 -1.47; O 1.31 -2.95 -0.90; O -3.06 1.36 -0.80; O -1.49 -0.57 3.10; O 1.65 -1.25 -2.85; O -0.75 -2.36 -2.51; O 1.28 1.36 -3.04"}, "highest_top": {"distance_from_the_lowest_site_Å": 10.7, "film's_bonds_changed_since_then": "none", "neighbours_Å": "O 2.11, Si 2.40, O 2.53", "guest's_Bader_charge_e": -0.09, "cell's_moment_μB": 0, "highest_filled_level": {"over_the_film's_valence_edge_eV": 1.98, "share_on_the_guest": 0.84}, "lowest_empty_level": {"over_the_film's_valence_edge_eV": 3.82, "share_on_the_guest": 0.56}, "film's_strain_energy_eV": 1.43, "atoms_within_3.6_Å_of_the_guest_xyz": "O -0.97 -1.30 1.34; Si -1.62 1.76 0.00; O -0.12 2.53 0.17; O -2.67 0.69 0.72; Si -2.57 -0.85 1.15; O 0.09 0.74 -2.97; O -1.95 1.75 -1.61; Si 1.48 2.74 0.27; O 2.02 1.87 1.53; O 1.36 -1.91 2.24; Si -0.16 -1.79 2.71; O 2.21 2.23 -1.09"}, "hops": [{"top_eV": 1.67, "neighbours_at_the_top_Å": "O 2.03, O 2.31, Si 2.49", "next_site_eV": 0.23, "neighbours_there_Å": "O 2.06, O 2.08, Si 2.44", "guest_moves_Å": 2.2, "film's_largest_move_Å": 1.1, "lesser_sites_passed": 2}, {"top_eV": 1.59, "neighbours_at_the_top_Å": "O 1.97, P 2.22", "next_site_eV": 0.69, "neighbours_there_Å": "O 2.00, O 2.06", "guest_moves_Å": 3.3, "film's_largest_move_Å": 0.9, "lesser_sites_passed": 1}, {"top_eV": 1.63, "neighbours_at_the_top_Å": "O 2.00", "next_site_eV": 0.46, "neighbours_there_Å": "O 2.04, O 2.06, Si 2.26", "guest_moves_Å": 2.9, "film's_largest_move_Å": 0.6, "lesser_sites_passed": 1}, {"top_eV": 1.95, "neighbours_at_the_top_Å": "O 1.99", "next_site_eV": 1.02, "neighbours_there_Å": "O 2.02, O 2.10, Si 2.34", "guest_moves_Å": 3.2, "film's_largest_move_Å": 0.7, "lesser_sites_passed": 3}, {"top_eV": 1.82, "neighbours_at_the_top_Å": "O 2.03, O 2.49, O 2.56", "next_site_eV": 0.92, "neighbours_there_Å": "O 1.98, Si 2.18, O 2.21", "guest_moves_Å": 2.2, "film's_largest_move_Å": 1.1, "lesser_sites_passed": 1}, {"top_eV": 2.01, "neighbours_at_the_top_Å": "O 2.11, Si 2.40, O 2.53", "next_site_eV": 1.36, "neighbours_there_Å": "O 2.14, O 2.22, Si 3.00", "guest_moves_Å": 2.1, "film's_largest_move_Å": 1.0}], "film's_bonds_changed_at_the_end": "none", "lasting_change_in_the_film_eV": 0.0}}, "cell 2": {"search": "6 paths that a learned potential proposed, 202 pulls and 11 bands met 140 sites and 30 converged saddles, in 7,510 force calls, of which the last 3,566 gained little or nothing.", "barrier_eV": {"r²SCAN": 1.85, "r²SCAN+rVV10": 1.87, "PBEsol": 1.91, "HSE06": 1.83, "DD-PBE0": 1.97}, "r²SCAN": {"lowest_site": {"film's_bonds_changed": "none", "neighbours_Å": "O 2.02, O 2.06, Si 2.27", "guest's_Bader_charge_e": -0.18, "cell's_moment_μB": 0, "highest_filled_level": {"over_the_film's_valence_edge_eV": 1.94, "share_on_the_guest": 0.79}, "lowest_empty_level": {"over_the_film's_valence_edge_eV": 5.55, "share_on_the_guest": 0.36}, "film's_strain_energy_eV": 2.57, "atoms_within_3.6_Å_of_the_guest_xyz": "O 0.48 -0.30 1.94; O -0.25 0.38 -2.01; Si 0.42 -1.36 -1.76; Si 0.52 1.79 -2.26; O 1.90 1.83 -1.41; O 0.94 -2.75 -0.95; P 0.36 -1.61 2.65; O 0.60 -2.84 1.75; O 1.69 -1.08 -2.79; O -0.74 -2.04 -2.68; O 3.40 -0.28 -0.51"}, "highest_top": {"distance_from_the_lowest_site_Å": 3.1, "film's_bonds_changed_since_then": "none", "neighbours_Å": "O 2.01, O 2.48", "guest's_Bader_charge_e": -0.02, "cell's_moment_μB": 0, "highest_filled_level": {"over_the_film's_valence_edge_eV": 2.24, "share_on_the_guest": 0.88}, "lowest_empty_level": {"over_the_film's_valence_edge_eV": 4.67, "share_on_the_guest": 0.47}, "film's_strain_energy_eV": 1.57, "atoms_within_3.6_Å_of_the_guest_xyz": "O 1.39 -1.04 1.01; O -1.39 1.83 -0.95; Si 0.04 -2.19 1.27; O -2.72 -0.38 -0.59; Si -2.67 1.20 -0.13; P 2.81 -1.08 0.24; O 3.13 0.14 -0.48; O -0.87 -3.06 0.22; O -2.53 1.51 1.45; O -0.81 -1.81 2.62"}, "hops": [{"top_eV": 1.53, "neighbours_at_the_top_Å": "O 2.00", "next_site_eV": 0.51, "neighbours_there_Å": "O 2.04, O 2.07", "guest_moves_Å": 2.6, "film's_largest_move_Å": 0.9}, {"top_eV": 1.85, "neighbours_at_the_top_Å": "O 2.01, O 2.48", "next_site_eV": 0.62, "neighbours_there_Å": "O 1.97, O 2.23, Si 2.23", "guest_moves_Å": 2.0, "film's_largest_move_Å": 1.4, "lesser_sites_passed": 1}, {"top_eV": 1.58, "neighbours_at_the_top_Å": "O 2.18, Si 2.42, O 2.45, O 2.58", "next_site_eV": 0.57, "neighbours_there_Å": "O 1.92, O 2.08, Si 2.19, O 2.57", "guest_moves_Å": 2.5, "film's_largest_move_Å": 1.6, "lesser_sites_passed": 6}, {"top_eV": 1.81, "neighbours_at_the_top_Å": "O 2.19, Si 2.26, O 2.40", "next_site_eV": 0.57, "neighbours_there_Å": "O 2.02, O 2.05, Si 2.19", "guest_moves_Å": 1.9, "film's_largest_move_Å": 0.7}, {"top_eV": 1.6, "neighbours_at_the_top_Å": "O 2.02, O 2.05, Si 2.19", "next_site_eV": 0.51, "neighbours_there_Å": "O 2.02, O 2.05, Si 2.19", "guest_moves_Å": 0.0, "film's_largest_move_Å": 2.7}, {"top_eV": 1.4, "neighbours_at_the_top_Å": "O 1.95, Si 2.24", "next_site_eV": 0.48, "neighbours_there_Å": "O 2.05, O 2.08, Si 2.19", "guest_moves_Å": 3.5, "film's_largest_move_Å": 1.6, "lesser_sites_passed": 3}], "film's_bonds_changed_at_the_end": {"broken": {"Si–O": 1}, "made": {"Si–O": 1}}, "lasting_change_in_the_film_eV": 0.06}}, "cell 3": {"search": "451 pulls and 28 bands met 145 sites and 51 converged saddles, in 13,874 force calls, of which the last 3,633 gained little or nothing.", "barrier_eV": {"r²SCAN": 2.06, "r²SCAN+rVV10": 2.06, "PBEsol": 1.98, "HSE06": 2.13, "DD-PBE0": 2.27}, "r²SCAN": {"lowest_site": {"film's_bonds_changed": {"broken": {"Si–O": 1}}, "neighbours_Å": "O 1.97, O 2.05, Si 2.19", "guest's_Bader_charge_e": -0.12, "cell's_moment_μB": 0, "highest_filled_level": {"over_the_film's_valence_edge_eV": 1.89, "share_on_the_guest": 0.66}, "lowest_empty_level": {"over_the_film's_valence_edge_eV": 5.59, "share_on_the_guest": 0.38}, "film's_strain_energy_eV": 4.58, "atoms_within_3.6_Å_of_the_guest_xyz": "O 1.05 1.65 0.24; O -1.18 -1.65 -0.26; Si 0.75 -0.59 -1.98; O -1.16 1.15 2.15; P 2.57 1.66 0.38; O 1.61 -1.96 -1.79; O 3.10 0.23 -0.11; O -0.53 -0.93 -2.95; O -2.29 0.90 -2.04; O -2.09 2.53 0.02; O 1.62 0.47 -2.86; Si -2.43 1.93 1.48; P -1.68 -3.03 -0.42"}, "highest_top": {"distance_from_the_lowest_site_Å": 7.2, "film's_bonds_changed_since_then": {"made": {"Si–O": 1}}, "neighbours_Å": "O 1.95, P 2.19, O 2.51", "guest's_Bader_charge_e": 0.18, "cell's_moment_μB": 0, "highest_filled_level": {"over_the_film's_valence_edge_eV": 2.1, "share_on_the_guest": 0.67}, "lowest_empty_level": {"over_the_film's_valence_edge_eV": 4.33, "share_on_the_guest": 0.53}, "film's_strain_energy_eV": 2.99, "atoms_within_3.6_Å_of_the_guest_xyz": "O -1.70 -0.04 0.95; P -0.79 -1.22 1.63; O 0.04 2.30 -1.00; O 2.13 1.95 0.57; O 0.53 -2.17 1.99; O 1.78 0.57 -2.53; Si 1.36 3.05 -0.38; O -1.77 -2.49 1.43; Si -1.45 2.94 -0.81; O -1.07 -0.76 3.14; O -2.53 2.01 -1.54; O -1.21 -3.23 -1.01"}, "hops": [{"top_eV": 1.97, "neighbours_at_the_top_Å": "O 2.00", "next_site_eV": 1.25, "neighbours_there_Å": "O 2.05, O 2.10", "guest_moves_Å": 2.2, "film's_largest_move_Å": 1.4, "lesser_sites_passed": 1}, {"top_eV": 1.87, "neighbours_at_the_top_Å": "O 2.00, O 2.47, Si 2.95", "next_site_eV": 0.77, "neighbours_there_Å": "O 1.99, Si 2.17, O 2.17", "guest_moves_Å": 2.4, "film's_largest_move_Å": 1.0, "lesser_sites_passed": 1}, {"top_eV": 2.0, "neighbours_at_the_top_Å": "O 2.10, Si 2.29, O 2.32, O 2.51", "next_site_eV": 1.33, "neighbours_there_Å": "O 2.05, O 2.08", "guest_moves_Å": 2.4, "film's_largest_move_Å": 1.2, "lesser_sites_passed": 1}, {"top_eV": 2.0, "neighbours_at_the_top_Å": "O 2.05, P 2.29, O 2.49", "next_site_eV": 0.95, "neighbours_there_Å": "O 2.02, O 2.03, Si 2.29", "guest_moves_Å": 1.9, "film's_largest_move_Å": 0.7, "lesser_sites_passed": 1}, {"top_eV": 2.06, "neighbours_at_the_top_Å": "O 1.95, P 2.19, O 2.51", "next_site_eV": 0.68, "neighbours_there_Å": "O 2.03, O 2.06, Si 2.25", "guest_moves_Å": 3.2, "film's_largest_move_Å": 0.8}, {"top_eV": 1.91, "neighbours_at_the_top_Å": "O 1.93, Si 2.20", "next_site_eV": 1.73, "neighbours_there_Å": "O 1.95, Si 2.21, O 2.26", "guest_moves_Å": 2.6, "film's_largest_move_Å": 1.5, "lesser_sites_passed": 2}], "film's_bonds_changed_at_the_end": {"broken": {"Si–O": 1}, "made": {"Si–O": 1}}, "lasting_change_in_the_film_eV": 0.0}}}, "run_times": ["further relaxations at one charge, in r²SCAN at the searches' cutoff, in our DFT code, 3 runs (111 atoms): 91 to 115 s each on one H100.", "a stretch of the search for hops, in r²SCAN at the searches' cutoff, in our DFT code, 5 runs (111 atoms): 413 to 1,658 s each on one H100.", "searches for saddles and their ends with a learned potential, and not DFT, 4 runs (111 atoms): 355 to 586 s each on one shared H100.", "saddles from proposed paths, in r²SCAN at the searches' cutoff, in our DFT code, 2 runs (111 atoms): 96 to 121 s each on one H100.", "bands that could complete a lower chain, in r²SCAN at the searches' cutoff, in our DFT code (111 atoms): 43 s on one H100.", "single points in r²SCAN, with the search for lower states, in our DFT code, 10 runs (110 to 111 atoms): 68 to 845 s each on 8 vCPUs (AMD EPYC 9755).", "single points in r²SCAN, then r²SCAN+rVV10, then PBEsol, with the search for lower states, in our DFT code, 9 runs (111 atoms): 153 to 751 s each on 8 vCPUs (AMD EPYC 9755).", "single points in HSE06, then DD-PBE0, with the search for lower states, in our DFT code, 9 runs (111 atoms): 32 to 45 s each on one H100.", "relaxations of the film with the guest taken out, in r²SCAN at the searches' cutoff, in our DFT code, 3 runs (110 atoms): 182 to 236 s each on 4 vCPUs (AMD EPYC 9755)."]}